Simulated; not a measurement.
{"formula": "MgCdTe2", "space_group": "R3m", "property": "effective masses", "method": {"name": "r²SCAN+rVV10 without spin–orbit coupling or phonons, as the bare bands' conductivity masses, averaged over each edge's carriers at 300 K", "program": "The DFT code and BoltzTraP2 26.3.1", "known_error": "In our tests against HSE06 with spin–orbit coupling, r²SCAN's mean masses were 8% off for the electrons of 12 semiconductors and 13% off for the holes of nine, which were mostly too light."}, "notes": ["A carrier's mass is the harmonic mean over directions.", "The distance to the next band is the least at one k-point, among the states within 0.1 eV of the edge.", "Spin–orbit coupling on its heavy atoms can change the masses markedly.", "Spin–orbit coupling splits a degenerate valence top, and can make the holes' density-of-states mass lighter.", "The remaining notes are on the crystal's structure and ground state.", "The gap in r²SCAN+rVV10 is typically 20 to 30% too narrow, by our tests.", "With spin–orbit coupling a gap in r²SCAN+rVV10 is usually too narrow, so it needn't be nearer the real one than the gap without."], "values": {"electron_mass_mₑ": 0.15, "electron_masses_by_direction_mₑ": {"in the ab plane": 0.14, "along c": 0.18}, "electron_density_of_states_mass_mₑ": 0.14, "effective_density_of_conduction_states_at_300_K_per_cm3": 1.4e+18, "conduction_bottom_at": "Γ", "distance_to_the_next_conduction_band_eV": 1.21, "hole_mass_mₑ": 0.68, "hole_masses_by_direction_mₑ": {"in the ab plane": 0.51, "along c": 2.1}, "hole_density_of_states_mass_mₑ": 1.6, "effective_density_of_valence_states_at_300_K_per_cm3": 5.1e+19, "valence_top_at": "Γ", "distance_to_the_next_valence_band_eV": 0.0}, "structure": {"cell": {"a": 4.585, "c": 22.402}, "sites": [["Mg", "3a", 0, 0, 0], ["Cd", "3a", 0, 0, 0.4986], ["Te", "3a", 0, 0, 0.3725], ["Te", "3a", 0, 0, 0.8756]], "relaxed_in": "r²SCAN+rVV10", "starting_structure": "a calculated one from the Alexandria database"}, "ground_state": {"method": "r²SCAN+rVV10", "program": "dft", "energy_above_hull_meV_per_atom": 2, "magnetic_order": "none"}, "notes_on_the_results": {"notes": ["Two bands meet at the valence top."]}, "run_times": {"this_property": ["r²SCAN+rVV10 single point with band energies, 4 runs (4 atoms, 64 k-points): from 12 s (bands at 58 k-points) to 66 s (bands at 257 k-points) on 4 vCPUs, summing to 2.6 min.", "r²SCAN+rVV10 single point with band energies, 2 runs (4 atoms, 64 k-points, bands at 320 k-points): 10 s each on 16 vCPUs (AMD EPYC).", "BoltzTraP2, band interpolation and Boltzmann transport (4 atoms, 4 bands, 712 irreducible k-points): 31 s on 4 vCPUs (Intel Xeon).", "Together these used 18 vCPU-minutes."]}}